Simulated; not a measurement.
{"formula": "CaAl2O4", "space_group": "P2_1/m", "property": "Seebeck coefficient against doping and temperature", "of": {"carriers": "electrons"}, "method": {"name": "Boltzmann equation at a constant relaxation time, on r²SCAN's bands with spin–orbit coupling", "program": "The DFT code and BoltzTraP2 26.3.1", "known_error": "In our only tests with gaps over 1 eV in r²SCAN, on three oxides and TiCoSb, whose gaps reach 2.2 eV, it fell short of all 14 measured coefficients, typically by a third."}, "notes": ["BoltzTraP2 interpolated the bands from 412 k-points that symmetry leaves distinct, and misses further points near the edges by about 1 meV.", "Each mass is that of one parabolic band with as many electrons and the same conductivity or Seebeck coefficient.", "While one sign of carrier conducts, the coefficient depends on how the relaxation time changes with energy, and not on its length. The second set of values has scattering in proportion to the density of states, which in doped crystals missed measurements by more, nearly always falling short, and sometimes had the wrong sign.", "Doping only moves the Fermi level in the static crystal's bands, which is crude at 10²¹ per cm³. Phonon drag and polarons are left out, and whether the crystal can be so doped or so heated isn't calculated.", "The remaining notes are on the crystal's structure and ground state.", "The gap in r²SCAN is typically 20 to 30% too narrow, by our tests."], "caution": "Some of these results are doubtful; see the notes after them.", "structure": {"cell": {"a": 5.559, "b": 3.761, "c": 7.052, "beta": 101.4}, "sites": [["Ca", "2e", 0.2313, 0.25, 0.4282], ["Al", "2e", 0.3464, 0.25, 0.8712], ["Al", "2e", 0.8442, 0.25, 0.8877], ["O", "2e", 0.0424, 0.25, 0.6969], ["O", "2e", 0.1433, 0.25, 0.0746], ["O", "2e", 0.5568, 0.25, 0.6934], ["O", "2e", 0.6421, 0.25, 0.0715]], "relaxed_in": "r²SCAN", "starting_structure": "a calculated one from the Materials Project"}, "values": {"net_doping_per_cm3": [1e+18, 1e+19, 1e+20, 1e+21], "seebeck_coefficient_microvolt_per_K": {"300 K": [-640, -443, -249, -81], "600 K": [-719, -520, -323, -134], "900 K": [-760, -561, -363, -169]}, "seebeck_coefficient_with_scattering_by_density_of_states_microvolt_per_K": {"300 K": [-589, -392, -207, -73], "600 K": [-690, -492, -298, -121], "900 K": [-738, -539, -342, -153]}, "seebeck_coefficient_by_axis_microvolt_per_K": {"best conducting": {"300 K": [-644, -446, -253, -83], "600 K": [-722, -524, -326, -137], "900 K": [-763, -565, -367, -173]}, "second": {"300 K": [-642, -444, -251, -80], "600 K": [-718, -520, -322, -132], "900 K": [-755, -557, -359, -163]}, "third": {"300 K": [-588, -390, -196, -49], "600 K": [-681, -483, -289, -140], "900 K": [-763, -565, -370, -205]}}, "conductivity_over_relaxation_time_1e18_per_ohm_m_s": {"300 K": [0.02, 0.2, 2.0, 19], "600 K": [0.019, 0.19, 1.9, 18], "900 K": [0.018, 0.18, 1.8, 18]}, "conductivity_over_relaxation_time_by_axis_1e18_per_ohm_m_s": {"best conducting": {"300 K": [0.029, 0.29, 2.9, 29], "600 K": [0.029, 0.29, 2.9, 29], "900 K": [0.029, 0.29, 2.9, 28]}, "second": {"300 K": [0.027, 0.27, 2.7, 26], "600 K": [0.026, 0.26, 2.6, 25], "900 K": [0.025, 0.25, 2.5, 24]}, "third": {"300 K": [0.0028, 0.028, 0.25, 1.2], "600 K": [0.0018, 0.018, 0.17, 1.3], "900 K": [0.0016, 0.016, 0.16, 1.5]}}, "fermi_level_above_the_conduction_band_bottom_eV": {"300 K": [-0.13, -0.07, 0.0, 0.11], "600 K": [-0.31, -0.19, -0.06, 0.1], "900 K": [-0.51, -0.33, -0.15, 0.07]}, "conductivity_mass_in_electron_masses": {"300 K": [1.4, 1.4, 1.4, 1.5], "600 K": [1.5, 1.5, 1.5, 1.5], "900 K": [1.5, 1.5, 1.5, 1.6]}, "seebeck_mass_in_electron_masses": {"300 K": [3.1, 3.1, 3.1, 2.8], "600 K": [2.9, 2.9, 2.8, 2.6], "900 K": [2.6, 2.6, 2.6, 2.4]}, "highest_power_factor_over_relaxation_time_1e10_W_per_m_K2_s": {"300 K": 16, "600 K": 34, "900 K": 52}, "doping_at_that_power_factor_per_cm3": {"300 K": 4e+20, "600 K": 7e+20, "900 K": 1e+21}, "seebeck_coefficient_at_that_power_factor_microvolt_per_K": {"300 K": -149, "600 K": -161, "900 K": -169}, "gap_of_these_bands_eV": 5.7}, "ground_state": {"method": "r²SCAN", "program": "dft", "energy_above_hull_meV_per_atom": 0, "magnetic_order": "none"}, "notes_on_the_results": {"notes": ["The bands have a gap of 5.70 eV, against a gap of 5.70 eV without spin–orbit coupling.", "Within 0.3 eV of their bottom, the conduction bands have minima at a point near k = (0, 0.26, 0) (2 valleys) and at Γ (one valley, 0.18 eV higher). Here k is in the reciprocal axes of the conventional cell. Valleys with a barrier of under 15 meV between them count as one.", "The values without an axis are for grains of all orientations side by side. In so low a symmetry the axes are the conductivity's principal ones, which are found anew at each doping and temperature. It can conduct under 5% as well along the third as it does at best, so the coefficient there is of little use.", "The highest power factor is sought among the dopings of 10¹⁷ to 10²¹ per cm³ that give the coefficient the carriers' own sign, and leave the Fermi level within 0.5 eV of the gap. At 900 K it is still rising at one of those limits."]}, "run_times": {"this_property": ["r²SCAN+SOC single point with band energies, 3 runs (14 atoms, 60 k-points): from 21 s (bands at 84 k-points) to 50 s (bands at 259 k-points) on 16 vCPUs (AMD EPYC), summing to 1.9 min.", "BoltzTraP2, band interpolation and Boltzmann transport (14 atoms, 10 bands, 412 irreducible k-points): 7 s on 4 vCPUs (Intel Xeon).", "BoltzTraP2, band interpolation and search for valleys (14 atoms, 10 bands, 412 irreducible k-points): 4 s on 4 vCPUs (Intel Xeon).", "Together these used 31 vCPU-minutes."]}}